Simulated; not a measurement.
{"formula": "ZrV2B6", "space_group": "P6/mmm", "property": "orbital make-up of the electronic states", "method": {"name": "r²SCAN, with Löwdin's projections of the states", "program": "our DFT code", "known_error": "In our tests on 61 crystals, our DFT code and VASP agreed within 0.05 eV on a centre and 1 point on a share nine times in ten, but another choice of orbitals often changes a share by 10 to 60% of itself, and typically moves a centre by 0.1 eV, or by 0.3 for an early metal's d and 0.7 for a metal's p."}, "notes": ["Our DFT code projects the states on free atoms' orbitals, made orthogonal by Löwdin's method, and our own script averages over energy, so counts and shares are approximate.", "A shell's centre is the mean energy of the middle 80% of its filled states, over all its element's atoms, and its marks are the means around their 10% and 90% points. Its count includes its share of the bonds, so a formally empty shell has one too.", "Energies are from the Fermi level, and states are counted down to −17 eV. A shell may have gaps between its marks, so its centre is a mean and needn't be a level. Weight in a distant band can pull a mark far out, and the centre too.", "Densities of states are of both spins, and are converged to about 5%, except beside narrow peaks and in dips. Those at the Fermi level are averaged over about 0.1 eV, so beside a steep edge they take in its tail.", "The rest of the states lies in shells that aren't named, such as most elements' outer s, or in no orbital, as between the atoms. Most metals' empty p shells aren't projected on, so their neighbours' counts and shares take in part of that weight."], "caution": "The crystal's structure or ground state is in some doubt; see the notes after the results.", "structure": {"cell": {"a": 5.276, "c": 3.275}, "sites": [["Zr", "1a", 0, 0, 0], ["V", "2c", "1/3", "2/3", 0], ["B", "6k", 0.3394, 0, 0.5]], "relaxed_in": "r²SCAN", "starting_structure": "a calculated one from the Alexandria database"}, "values": {"filled_shells": {"Zr 4d": {"electrons_per_atom": 3.1, "centre_eV": -4.51, "lower_mark_eV": -10.1, "upper_mark_eV": -1.4}, "V 3d": {"electrons_per_atom": 3.8, "centre_eV": -2.75, "lower_mark_eV": -6.8, "upper_mark_eV": -0.3}, "B 2p": {"electrons_per_atom": 2.5, "centre_eV": -5.48, "lower_mark_eV": -10.2, "upper_mark_eV": -2.8}}, "states_at_the_fermi_level_per_eV_per_atom": 0.4, "mean_states_per_eV_per_atom_in_ranges_from_the_fermi_level": {"−1.5 to 0 eV": 0.21, "−0.3 to 0 eV": 0.36, "0 to 0.3 eV": 0.37, "0 to 1.5 eV": 0.48}, "shares_at_the_fermi_level_percent": {"V 3d": 78, "B 2p": 13, "Zr 4d": 7, "the rest": 2}, "states_at_the_fermi_level_per_eV_per_atom_of_its_element": {"Zr 4d": 0.26, "V 3d": 1.4, "B 2p": 0.079}}, "ground_state": {"method": "r²SCAN", "program": "our DFT code", "energy_above_hull_meV_per_atom": 89, "magnetic_order": "antiferromagnetic"}, "notes_on_the_results": {"notes": ["Within 1.5 eV of the Fermi level the density of states, per eV and atom and averaged over about 0.1 eV, is highest (0.67) at +1.05 eV. Within 1.5 eV of the Fermi level it is lowest (0.084) at −1.00 eV.", "The remaining notes are on the crystal's structure and ground state.", "Only some starts reach its moments, and DFT often gives such a metal moments that the real one lacks, so this one's may not be real."]}, "run_times": {"this_property": ["Our DFT code, r²SCAN single point with density of states (18 atoms, 9×9×9 k-mesh, 16×16×16 k-mesh for the density of states, spin-polarised): 66 s on 16 vCPUs (AMD EPYC)."]}}